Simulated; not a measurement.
{"reaction": "AlCl2(OEt) → AlCl2(OH) + C2H4", "what": "Loss of an alkene from OEt in dichloro(ethoxo)aluminium, in the gas", "ligands": {"OEt": "ethoxo", "OH": "hydroxo"}, "about": "Each species is calculated as one uncharged molecule in vacuum, in its lowest form found, whatever its form in a real solid, liquid or vapour. Molecules are chosen to fill series, and some have never been made.", "series": ["Loss of an alkene from OEt in MCl2(OEt), in the gas", "Loss of an alkene from X in AlCl2X, in the gas", "Loss of an alkene from OEt in Al(OEt)Z2, in the gas"], "method": {"program": "The DFT code, in Gaussian basis sets, with all electrons and scalar relativity (X2C).", "structures": "Shapes, conformers and spins were searched with the learned potential OrbMol-v2. The lowest few of each spin were then relaxed in PBE0-D3(BJ), which also gave the harmonic vibrations. That used x2c-TZVPPall on C and H, and the energies' basis on other atoms.", "energies": "Single points on those structures, each with a search for lower electronic states, in x2c-TZVPPall (quadruple zeta from K on) with added diffuse functions, and with no counterpoise correction. Open shells are unrestricted, and so is a singlet where that lowers it. Each species has the spin that is lowest in ωB97M-V, which is the main method. ωB97M(2) is a double hybrid.", "CCSD(T)": "On restricted Hartree–Fock orbitals, in x2c-TZVPPall, plus MP2's change on going to x2c-QZVPPall with added diffuse functions. Hf to Hg instead have cc-pwCVTZ-PP and cc-pwCVQZ-PP, with core potentials. The valence is correlated, with any shells just under it, and the rest is frozen. It isn't extrapolated to a complete basis.", "thermal_terms": "An ideal gas at 1 bar, of rigid rotors with PBE0-D3(BJ)'s unscaled harmonic vibrations. The entropy of modes under about 100 cm⁻¹ is damped by Grimme's formula. Only one conformer counts, so entropies and free energies of floppy molecules are rough. All the methods share these terms, and the spin–orbit shift.", "charges_and_bond_orders": "Intrinsic charges and spin populations come from the DFT code's own form of intrinsic atomic orbitals, and bond orders are Wiberg–Mayer indices in similar orbitals.", "spin_orbit_coupling": "Only degenerate radicals' first-order lowering is counted, from their PBE0 orbitals, or for a free atom from the DFT code's built-in PBE atom."}, "check_against_measurements": "This kind of step is unchecked, as the check had no such case. On 16 measured enthalpies of reductive elimination (of H2, CH4, SiH4 or a halogen, mostly from groups 13 and 14), ωB97M-V is off by a mean of 11 kJ/mol (3.7%), and passes the marks that were set beforehand.", "check_of_the_search": "Of 139 random reactions that were searched again, with 2.5 times the effort and other random starts, 0 of 263 species and 2 of 32 saddles came out over 4 kJ/mol lower. The largest fall in a barrier was 41 kJ/mol (13%). The reaction enthalpies moved by a mean of 0.1 kJ/mol (0.04%). That leaves out 1 whose repeat hadn't ended.", "products_less_reactants": {"enthalpy_at_298_K_kJ_per_mol": {"ωB97M-V": 53.2, "PBE0-D3(BJ)": 66.2, "r²SCAN-D4": 59.2, "ωB97M(2)": 54.4, "CCSD(T)": 47.8}, "agreement": "The 5 values agree on its sign. They span 18 kJ/mol, or 35% of ωB97M-V's.", "its_parts_kJ_per_mol": {"ωB97M-V electronic energy": 66.0, "spin–orbit shift": 0.0, "PBE0-D3(BJ) zero-point energy": -15.4, "heating to 298 K": 2.7}, "PBE0-D3(BJ)_entropy_at_298_K_J_per_mol_K": 148, "ωB97M-V_Gibbs_energy_at_1_bar_kJ_per_mol": {"298 K": 9, "500 K": -24, "700 K": -57}, "D3(BJ)_dispersion's_part_of_PBE0's_value_kJ_per_mol": 7.3}, "barrier": {"path": "One step, in the reactant's spin, in which a hydrogen moves from the alkyl group's second carbon to the ligand's donor atom, whose bond to that group breaks. No other mechanism was searched, and one may be faster.", "search": "It's the lowest found in 24 tries with the learned potential OrbMol-v2, refined in PBE0-D3(BJ). It was followed downhill to both sides in PBE0-D3(BJ) too.", "check_against_measurements": "This kind of step is unchecked, as the check had no such case. A check on 9 measured activation energies (of β-hydride elimination from alkyls of B, Al and Ga, and of the decay of SiH4, Si2H6 and GeH4) missed its marks, as only 5 gave a saddle in PBE0. With ωB97M-V added for such saddles, 9 of the same cases give one, and ωB97M-V is off by a mean of 10 kJ/mol (6.3%), and most on Si2H6, whose saddle lies under its products. Its changes between like molecules are 83% off, and too few are clear for a verdict.", "from_the_separate_reactants_to_the_saddle_without_tunnelling": {"enthalpy_at_298_K_kJ_per_mol": {"ωB97M-V": 258.5, "PBE0-D3(BJ)": 256.1, "r²SCAN-D4": 241.0, "ωB97M(2)": 259.5, "CCSD(T)": 263.9}, "agreement": "The 5 values agree on its sign. They span 23 kJ/mol, or 9% of ωB97M-V's.", "its_parts_kJ_per_mol": {"ωB97M-V electronic energy": 279.8, "spin–orbit shift": 0.0, "PBE0-D3(BJ) zero-point energy": -21.8, "heating to 298 K": 0.5}, "PBE0-D3(BJ)_entropy_at_298_K_J_per_mol_K": -2, "ωB97M-V_Gibbs_energy_at_1_bar_kJ_per_mol": {"298 K": 259, "500 K": 259, "700 K": 259}, "D3(BJ)_dispersion's_part_of_PBE0's_value_kJ_per_mol": 0.6}, "saddle_in_PBE0-D3(BJ)": {"imaginary_wavenumber_cm⁻¹": 1805, "breaking": [{"bond": "C–H", "length_Å": 1.331, "order": 0.44}, {"bond": "O–C", "length_Å": 1.972, "order": 0.4}], "forming": [{"bond": "O–H", "length_Å": 1.326, "order": 0.31}], "moving_hydrogen's_intrinsic_charge_e": 0.35, "centre's_intrinsic_charge_e": 1.16, "atoms_Å": "Al 0.000 0.000 0.000; Cl 2.067 -0.088 0.293; Cl -1.007 1.652 0.775; C -1.917 -3.017 -2.071; C -0.552 -2.938 -1.783; O -0.782 -1.226 -0.831; H -2.532 -3.698 -1.496; H -2.252 -2.783 -3.074; H -1.790 -1.881 -1.390; H 0.155 -2.547 -2.502; H -0.123 -3.455 -0.935"}}, "rates": {"method": "Transition-state theory for this one path, with no tunnelling or recrossing. It's capped where the step or its reverse would outrun the collisions of hard spheres 5 Å across. It's the forward rate alone, in the high-pressure limit, so a small molecule at a reactor's pressure can be far slower, and a surface far faster. The rates aren't checked against measurements, and an error of 10 kJ/mol changes one 8-fold at 300 °C. The methods share their entropies, whose error can be tenfold too, and isn't in the spread.", "200 °C": {"log10_of_the_rate_per_s": {"ωB97M-V": -15.6, "PBE0-D3(BJ)": -15.4, "r²SCAN-D4": -13.7, "ωB97M(2)": -15.7, "CCSD(T)": -16.2}, "spread_across_methods_in_powers_of_ten": 2.5, "in_ωB97M-V": {"set_by": "the saddle", "ΔH_kJ_per_mol": 259, "log10_of_the_prefactor_of_exp(−ΔH/RT)_per_s": 13.0}}, "300 °C": {"log10_of_the_rate_per_s": {"ωB97M-V": -10.6, "PBE0-D3(BJ)": -10.3, "r²SCAN-D4": -9.0, "ωB97M(2)": -10.7, "CCSD(T)": -11.1}, "spread_across_methods_in_powers_of_ten": 2.1, "in_ωB97M-V": {"set_by": "the saddle", "ΔH_kJ_per_mol": 260, "log10_of_the_prefactor_of_exp(−ΔH/RT)_per_s": 13.1}}, "400 °C": {"log10_of_the_rate_per_s": {"ωB97M-V": -7.0, "PBE0-D3(BJ)": -6.8, "r²SCAN-D4": -5.6, "ωB97M(2)": -7.1, "CCSD(T)": -7.4}, "spread_across_methods_in_powers_of_ten": 1.8, "in_ωB97M-V": {"set_by": "the saddle", "ΔH_kJ_per_mol": 260, "log10_of_the_prefactor_of_exp(−ΔH/RT)_per_s": 13.2}}}, "species": [{"species": "AlCl2(OEt)", "name": "dichloro(ethoxo)aluminium", "formula": "C2H5AlCl2O", "spin": "singlet", "starts_relaxed": {"by the learned potential": 32, "by DFT, until clearly higher": 3}, "in_PBE0-D3(BJ)": {"bonds_to_the_centre": [{"ligand": "Cl", "count": 2, "distances_Å": {"Al–Cl": 2.071}, "bond_order": 0.97, "relaxed_force_constant_N_per_m": 280, "ligand's_intrinsic_charge_e": -0.36}, {"ligand": "OEt", "count": 1, "distances_Å": {"Al–O": 1.665}, "bond_order": 0.81, "relaxed_force_constant_N_per_m": 434, "ligand's_intrinsic_charge_e": -0.47}], "angles_degrees": {"Cl–Al–Cl": [120], "Cl–Al–O": [119, 121]}, "centre's_charge_e": {"intrinsic": 1.19, "Bader": 2.44}, "dipole_moment_D": 1.87, "highest_filled_level_eV": -8.62, "orbital_gap_eV": 7.52, "zero_point_energy_kJ_per_mol": 194.4, "entropy_at_298_K_J_per_mol_K": 394, "strongest_harmonic_infrared_bands_[cm⁻¹,km/mol]": [[224, 49], [619, 198], [753, 64], [1173, 99], [1202, 273]], "atoms_Å": "Al 0.000 0.000 0.000; Cl -1.983 0.027 -0.594; Cl 0.493 -0.500 1.958; C 3.199 -0.769 -1.735; C 2.594 0.435 -1.052; O 1.186 0.388 -1.102; H 4.289 -0.698 -1.736; H 2.856 -0.835 -2.768; H 2.919 -1.690 -1.218; H 2.912 1.353 -1.553; H 2.942 0.492 -0.014"}}, {"species": "AlCl2(OH)", "name": "dichloro(hydroxo)aluminium", "formula": "HAlCl2O", "spin": "singlet", "starts_relaxed": {"by the learned potential": 24, "by DFT, until clearly higher": 3}, "in_PBE0-D3(BJ)": {"bonds_to_the_centre": [{"ligand": "Cl", "count": 2, "distances_Å": {"Al–Cl": 2.069}, "bond_order": 0.96, "relaxed_force_constant_N_per_m": 283, "ligand's_intrinsic_charge_e": -0.36}, {"ligand": "OH", "count": 1, "distances_Å": {"Al–O": 1.676}, "bond_order": 0.81, "relaxed_force_constant_N_per_m": 431, "ligand's_intrinsic_charge_e": -0.49}], "angles_degrees": {"Cl–Al–Cl": [120], "Cl–Al–O": [118, 122]}, "centre's_charge_e": {"intrinsic": 1.22, "Bader": 2.45}, "dipole_moment_D": 1.59, "highest_filled_level_eV": -9.34, "orbital_gap_eV": 8.05, "zero_point_energy_kJ_per_mol": 44.8, "entropy_at_298_K_J_per_mol_K": 323, "strongest_harmonic_infrared_bands_[cm⁻¹,km/mol]": [[354, 110], [587, 106], [666, 291], [906, 110], [3973, 109]], "atoms_Å": "Al 0.000 0.000 0.000; Cl -0.350 0.866 -1.847; Cl 1.867 -0.804 0.431; O -1.251 -0.030 1.116; H -1.171 -0.408 1.988"}}, {"species": "C2H4", "name": "ethylene", "formula": "C2H4", "smiles": "C=C", "spin": "singlet"}], "run_times": ["search over shapes, conformers and spins, with the learned potential OrbMol-v2, 3 runs (5 to 11 atoms): 14 to 62 s each on 4 vCPUs (AMD EPYC).", "PBE0-D3(BJ) relaxations and vibrations, in the DFT code, 3 runs (5 to 11 atoms): 10 to 169 s each on 4 vCPUs (AMD EPYC).", "single points in four functionals, with PBE0's charges and bond orders, in the DFT code, 4 runs (5 to 11 atoms): 17 to 90 s each on 4 vCPUs (AMD EPYC).", "CCSD(T) in a triple-zeta basis, and MP2 in a quadruple-zeta one, in the DFT code, 2 runs (11 atoms): 30 to 45 s each on 16 vCPUs (AMD EPYC).", "CCSD(T) in a triple-zeta basis, and MP2 in a quadruple-zeta one, in the DFT code (5 atoms): 10 s on 8 vCPUs (AMD EPYC).", "CCSD(T) in a triple-zeta basis, and MP2 in a quadruple-zeta one, in the DFT code (6 atoms): 5 s on 4 vCPUs (AMD EPYC).", "search for the saddle point, with the learned potential OrbMol-v2 (11 atoms): 71 s on 4 vCPUs (Intel Xeon).", "PBE0-D3(BJ) saddle search and vibrations, in the DFT code (11 atoms): 320 s on 4 vCPUs (AMD EPYC)."]}